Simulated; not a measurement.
{"formula": "SrAu3Al2", "space_group": "Pnma", "property": "surface energy and work function", "of": {"face": "(1 0 1)", "termination": "2 Au, with Sr at 0.42 Å and 2 Al at 2.08 Å beneath it as cut"}, "method": {"name": "r²SCAN on a slab", "program": "dft", "known_error": "In our r²SCAN tests, work functions were 0.2 eV too low on average and up to 0.7 (37 faces of 16 crystals), and five elements' mean surface energies within 21% of measurement; compounds' are untested."}, "notes": ["The surface stress is rough: in our test on one face of a metal, it went from 0.8 to 1.9 N/m with the mesh and the thickness.", "The cut isn't flat, but goes round some atoms.", "The slab is bare and stoichiometric. A learned potential (PET-OMat) chose its cut and starting positions, from which r²SCAN relaxed it. A reconstruction may have been missed, and no other thickness was tried.", "The values leave out spin–orbit coupling."], "structure": {"cell": {"a": 13.21, "b": 5.512, "c": 6.904}, "sites": [["Sr", "4c", 0.0896, 0.25, 0.1538], ["Au", "4c", 0.2838, 0.25, 0.846], ["Au", "4c", 0.3069, 0.25, 0.4417], ["Au", "4c", 0.493, 0.25, 0.9068], ["Al", "8d", 0.1515, 0.4999, 0.6412]], "relaxed_in": "r²SCAN", "starting_structure": "a calculated one from the Materials Project", "slab": {"atoms": 48, "thickness_A": 12.2, "surface_cell": {"a": 5.51, "b": 14.91, "gamma": 90.0}}}, "values": {"surface_energy_J_per_m2": 0.99, "work_function_eV": 3.08, "tensile_surface_stress_averaged_over_directions_N_per_m": 0.2, "outer_atoms_move_out_from_slab_middle_A": {"Au": -0.15}}, "ground_state": {"method": "r²SCAN", "program": "dft", "energy_above_hull_meV_per_atom": 0, "magnetic_order": "none"}, "notes_on_the_results": {"notes": ["The cut breaks 19.5 Sr–Au (3.29 to 4.08 Å), 14.6 Sr–Al (3.73 to 3.88 Å), 9.7 Au–Al (2.60 to 2.83 Å), 4.9 Au–Au (2.80 to 2.81 Å) and 4.9 Sr–Sr (4.21 Å) bonds per nm², for the two new faces together.", "Another cut of this face gives 0.95 J/m²."]}, "run_times": {"this_property": ["The learned potential PET-OMat, first guess at the structure, which DFT may not use (24 atoms): 9 s on 4 vCPUs (Intel Xeon).", "The learned potential PET-OMat, screening and relaxations of candidate slabs, 3 runs (at most 112 atoms): from 80 s (1 face) to 5.5 min (13 faces) on 16 vCPUs (AMD EPYC), summing to 8.3 min.", "r²SCAN relaxation in a fixed cell (24 atoms, 42 k-points, cell with vacuum, 4 steps): 89 s on 4 vCPUs (Intel Xeon 6975P-C).", "r²SCAN relaxation in a fixed cell, 4 runs (48 atoms, 21 k-points, cell with vacuum): from 77 s (7 steps) to 1.7 min (6 steps) on 16 vCPUs (AMD EPYC), summing to 5.9 min.", "r²SCAN single point, 4 runs: from 2.4 min (24 atoms, 440 k-points) to 6.3 min (48 atoms, 40 k-points, cell with vacuum) on 4 vCPUs, summing to 14 min.", "r²SCAN single point, 4 runs: from 47 s (24 atoms, 500 k-points) to 1.8 min (48 atoms, 40 k-points, cell with vacuum) on 16 vCPUs (AMD EPYC), summing to 5.5 min.", "Together these used 6.3 vCPU-hours.", "These runs were for 5 cuts of its faces together."]}}